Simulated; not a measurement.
{"material": "Al(111) on YAlO₃(001) (orthorhombic perovskite structure)", "family": "metal films on oxides and halides", "design": {"metal": "Al(111)", "substrate": "YAlO3(001)"}, "interface": "Al(111) on YAlO₃(001) (orthorhombic perovskite structure)", "metal_structure": "fcc", "model": "A clean film on a clean face, at 0 K. It is strained to a common cell with at least six of its atoms to a layer, and never to a smaller one or a multiple of that, even where the two lattices match, so it usually meets the face at many different sites. The work of adhesion is the work to part them, or twice the metal's surface energy if that is less. The contact angle follows from it by the Young–Dupré equation.", "method": "r²SCAN+rVV10 with PAW at 450 eV, in the DFT code. The learned potential PET-MAD searched for the face's reconstruction and the film's placing, and DFT relaxed the lowest that it found, with the ceramic's lower half held and the film's outer layers rigid. There is no dipole correction. Each material's crystal and surface energy, and an insulator's band edges, were calculated once beforehand, and aren't among this design's timed runs.", "check_against_measurements": {"summary": "The work of adhesion was compared with published wetting, mostly read at second hand (Harding 1970, Ogino 1973, Li 1992, Gladkikh 2015, and others). Nearly all is of liquid drops, whose works were divided by 0.78, the median ratio of the liquids' measured tensions to the calculated surface energies. On 46 pairs, changes were 0.73 J/m² off, against 0.84 for predicting none, but changes of substrate alone were no better than predicting none, and Fe, Co and Ni on silica came out about 1 J/m² too low. So the least change is supported only for a change of metal. A single contact angle, fitted to all pairs, does better, at 0.60. Pairs that reacted in the laboratory were left out, though some are allowed here, such as Ti on MgO. The angle was not scored, and the height and the barrier are unchecked. Three pairs that were found later, on Y₂O₃ and BaTiO₃, were missed by 0.4 to 0.6 J/m², and leave those figures nearly as they are. Only 16 of the listed crystals were compared, so the rest are unchecked, as are films of Sb, Bi and compounds.", "properties": {"work of adhesion": {"bar": "missed, with an error in a change of 0.73 J/m² where at most 0.45 was allowed, and 73% of signs right where 80% were needed", "least_change_taken_as_resolved": "0.8 J/m²"}}, "failed": {"a work of adhesion's change between two substrates": "an error in a change of 0.68 J/m², against a bar of 0.45 and 0.60 for predicting no change"}}, "work_of_adhesion_J_per_m2": 1.29, "work_to_part_J_per_m2": 1.29, "work_to_part_before_sides_relax_J_per_m2": 1.98, "work_to_part_by_PET_MAD_J_per_m2": 1.06, "given_back_as_sides_relax_J_per_m2": {"film": 0.21, "ceramic": 0.48}, "contact_angle_degrees": 75, "metal_surface_energy_J_per_m2": 1.03, "ceramic_surface_energy_mean_of_both_faces_J_per_m2": 2.05, "first_layer_above_highest_ceramic_atom_angstrom": 1.9, "first_layer_to_nearest_ceramic_atom": {"Al–O": {"least_angstrom": 1.85, "mean_angstrom": 2.59, "film_atoms": 11, "film_atoms_near_the_least": 5, "near_means_within_angstrom": 0.35}, "Al–Y": {"least_angstrom": 3.02, "mean_angstrom": 3.35, "film_atoms": 11, "film_atoms_near_the_least": 7, "near_means_within_angstrom": 0.35}, "Al–Al": {"least_angstrom": 3.04, "mean_angstrom": 3.47, "film_atoms": 11, "film_atoms_near_the_least": 5, "near_means_within_angstrom": 0.35}}, "in_the_top_angstrom_of_a_cell_of_the_bare_face": "3 O, 2 Y and 2 Al", "area_angstrom2": 78.2, "film_principal_strains": [0.0557, -0.023], "angle_as_laid_between_film_shortest_in_plane_bond_and_face_shortest_repeat_degrees": 13.0, "k_mesh": [4, 3, 1], "electron_barrier_with_HSE06_edges_eV": 2.82, "ceramic_HSE06_gap_on_its_mesh_eV": 7.38, "barrier_range_over_the_middle_atoms_eV": 0.7, "barrier_definition": "The bulk's HSE06 conduction edge, lined up on the electrostatic potential at the slab's middle atoms, less the slab's r²SCAN+rVV10 Fermi level. The range is the span of those atoms' line-ups. That span is between single sites of a thin, relaxed slab, and isn't the mean's error. In 173 test designs the innermost atoms alone moved the mean by at most about 0.25 eV.", "bulk_HSE06_and_r2SCAN_edges_seconds_on_16_CPUs": 37, "crystals": ["YAlO₃ is indexed in Pnma, with a = 5.310 Å, b = 7.362 Å, c = 5.168 Å, as DFT relaxed it. It started from the Materials Project's entry mp-3792, which PET-MAD relaxed first."], "structure_relaxed_by_PET_MAD": {"cell_angstrom": [[0.0, 7.362, 0.0], [-10.621, 0.0, 0.0], [0.0, 0.0, 29.6]], "elements": ["O", "O", "O", "O", "O", "O", "Y", "Y", "Al", "Al", "Al", "Al", "Y", "Y", "O", "O", "O", "O", "O", "O", "O", "O", "O", "O", "O", "O", "Y", "Y", "Al", "Al", "Al", "Al", "Y", "Y", "O", "O", "O", "O", "O", "O", "O", "O", "O", "O", "O", "O", "Y", "Y", "Al", "Al", "Al", "Al", "Y", "Y", "O", "O", "O", "O", "O", "O", "O", "O", "O", "O", "O", "O", "Y", "Y", "Al", "Al", "Al", "Al", "Y", "Y", "O", "O", "O", "O", "O", "O", "Al", "Al", "Al", "Al", "Al", "Al", "Al", "Al", "Al", "Al", "Al", "Al", "Al", "Al", "Al", "Al", "Al", "Al", "Al", "Al", "Al", "Al", "Al", "Al", "Al", "Al", "Al", "Al", "Al", "Al", "Al", "Al", "Al", "Al", "Al", "Al", "Al", "Al", "Al", "Al", "Al", "Al", "Al", "Al"], "positions_angstrom": [[-0.938, 0.128, 5.5], [-6.248, 0.128, 5.5], [-0.938, 3.552, 5.5], [-6.248, 3.552, 5.5], [-2.647, 5.521, 6.019], [-7.958, 5.521, 6.019], [-5.199, 1.84, 6.329], [-10.509, 1.84, 6.329], [-2.489, 7.311, 6.464], [-7.8, 7.311, 6.464], [-2.49, 3.731, 6.464], [-7.8, 3.731, 6.464], [-0.207, 5.521, 6.278], [-5.517, 5.521, 6.278], [-2.853, 1.84, 6.543], [-8.163, 1.84, 6.543], [-4.17, 3.955, 7.418], [-9.481, 3.955, 7.418], [-4.17, 7.088, 7.418], [-9.481, 7.088, 7.418], [-1.567, 7.078, 8.01], [-6.878, 7.078, 8.01], [-1.567, 3.965, 8.01], [-6.877, 3.965, 8.01], [-0.134, 1.84, 8.546], [-5.444, 1.84, 8.546], [-2.941, 5.521, 8.914], [-8.252, 5.521, 8.914], [-5.296, 7.361, 8.976], [-10.606, 7.361, 8.976], [-5.296, 3.682, 8.976], [-10.606, 3.682, 8.976], [-2.412, 1.84, 9.026], [-7.722, 1.84, 9.026], [-5.172, 5.521, 9.398], [-10.483, 5.521, 9.398], [-3.753, 3.358, 10.051], [-9.064, 3.358, 10.051], [-3.753, 0.323, 10.051], [-9.064, 0.323, 10.051], [-1.081, 0.297, 10.569], [-6.411, 0.32, 10.557], [-1.078, 3.382, 10.574], [-6.412, 3.359, 10.556], [-2.521, 5.522, 11.174], [-7.827, 5.52, 11.183], [-5.011, 1.844, 11.47], [-10.374, 1.828, 11.499], [-2.652, 7.354, 11.606], [-7.982, 7.351, 11.593], [-2.66, 3.698, 11.594], [-7.979, 3.685, 11.58], [-0.287, 5.53, 11.596], [-5.571, 5.543, 11.602], [-2.728, 1.847, 12.016], [-8.14, 1.839, 12.014], [-4.248, 3.939, 12.543], [-9.548, 4.037, 12.655], [-4.238, 7.128, 12.541], [-9.562, 7.006, 12.66], [-1.587, 7.019, 13.269], [-6.912, 7.077, 13.203], [-1.605, 4.005, 13.279], [-6.922, 3.96, 13.213], [-0.188, 1.824, 13.764], [-5.534, 1.855, 13.77], [-2.893, 5.552, 14.471], [-8.204, 5.486, 14.256], [-5.237, 7.367, 14.031], [-10.586, 7.36, 14.199], [-5.274, 3.74, 14.02], [-10.59, 3.645, 14.128], [-2.453, 1.892, 14.235], [-7.756, 1.811, 14.195], [-5.198, 5.569, 14.417], [-10.523, 5.46, 14.787], [-3.896, 3.473, 15.154], [-9.12, 3.29, 15.154], [-3.782, 0.345, 15.117], [-8.94, 0.155, 15.123], [-7.311, 4.498, 17.292], [-6.419, 9.057, 17.274], [-5.466, 6.268, 17.446], [-10.666, 5.404, 16.692], [-9.394, 2.841, 16.949], [-8.613, 7.397, 16.958], [-13.281, 5.684, 17.545], [-12.14, 3.163, 17.199], [-11.486, 7.934, 17.113], [-14.964, 3.536, 16.956], [-14.327, 8.156, 16.943], [-7.135, 6.03, 19.557], [-6.091, 3.304, 19.512], [-5.14, 8.012, 19.548], [-9.986, 6.694, 19.365], [-9.009, 4.024, 19.466], [-8.09, 8.698, 19.492], [-12.891, 7.417, 19.539], [-11.825, 4.678, 19.559], [-10.928, 9.376, 19.449], [-14.828, 5.292, 19.66], [-13.847, 2.673, 19.435], [-6.773, 7.618, 21.797], [-5.807, 4.941, 21.797], [-4.842, 2.264, 21.797], [-9.669, 8.287, 21.797], [-8.704, 5.61, 21.797], [-7.738, 2.933, 21.797], [-12.566, 8.956, 21.797], [-11.6, 6.279, 21.797], [-10.635, 3.602, 21.797], [-14.497, 6.949, 21.797], [-13.531, 4.272, 21.797], [-7.416, 4.495, 24.1], [-6.451, 9.18, 24.1], [-5.485, 6.502, 24.1], [-10.313, 5.164, 24.1], [-9.347, 2.487, 24.1], [-8.382, 7.172, 24.1], [-13.21, 5.833, 24.1], [-12.244, 3.156, 24.1], [-11.278, 7.841, 24.1], [-15.141, 3.825, 24.1], [-14.175, 8.51, 24.1]]}, "structure_relaxed_by_DFT": {"cell_angstrom": [[0.0, 7.362, 0.0], [-10.621, 0.0, 0.0], [0.0, 0.0, 29.6]], "elements": ["O", "O", "O", "O", "O", "O", "Y", "Y", "Al", "Al", "Al", "Al", "Y", "Y", "O", "O", "O", "O", "O", "O", "O", "O", "O", "O", "O", "O", "Y", "Y", "Al", "Al", "Al", "Al", "Y", "Y", "O", "O", "O", "O", "O", "O", "O", "O", "O", "O", "O", "O", "Y", "Y", "Al", "Al", "Al", "Al", "Y", "Y", "O", "O", "O", "O", "O", "O", "O", "O", "O", "O", "O", "O", "Y", "Y", "Al", "Al", "Al", "Al", "Y", "Y", "O", "O", "O", "O", "O", "O", "Al", "Al", "Al", "Al", "Al", "Al", "Al", "Al", "Al", "Al", "Al", "Al", "Al", "Al", "Al", "Al", "Al", "Al", "Al", "Al", "Al", "Al", "Al", "Al", "Al", "Al", "Al", "Al", "Al", "Al", "Al", "Al", "Al", "Al", "Al", "Al", "Al", "Al", "Al", "Al", "Al", "Al", "Al", "Al"], "positions_angstrom": [[-0.938, 0.128, 5.5], [-6.248, 0.128, 5.5], [-0.938, 3.552, 5.5], [-6.248, 3.552, 5.5], [-2.647, 5.521, 6.019], [-7.958, 5.521, 6.019], [-5.199, 1.84, 6.329], [-10.509, 1.84, 6.329], [-2.489, 7.311, 6.464], [-7.8, 7.311, 6.464], [-2.49, 3.731, 6.464], [-7.8, 3.731, 6.464], [-0.207, 5.521, 6.278], [-5.517, 5.521, 6.278], [-2.853, 1.84, 6.543], [-8.163, 1.84, 6.543], [-4.17, 3.955, 7.418], [-9.481, 3.955, 7.418], [-4.17, 7.088, 7.418], [-9.481, 7.088, 7.418], [-1.567, 7.078, 8.01], [-6.878, 7.078, 8.01], [-1.567, 3.965, 8.01], [-6.877, 3.965, 8.01], [-0.134, 1.84, 8.546], [-5.444, 1.84, 8.546], [-2.941, 5.521, 8.914], [-8.252, 5.521, 8.914], [-5.296, 7.361, 8.976], [-10.606, 7.361, 8.976], [-5.296, 3.682, 8.976], [-10.606, 3.682, 8.976], [-2.412, 1.84, 9.026], [-7.722, 1.84, 9.026], [-5.172, 5.521, 9.398], [-10.483, 5.521, 9.398], [-3.753, 3.358, 10.051], [-9.064, 3.358, 10.051], [-3.753, 0.323, 10.051], [-9.064, 0.323, 10.051], [-1.084, 0.305, 10.535], [-6.412, 0.326, 10.53], [-1.08, 3.374, 10.539], [-6.415, 3.351, 10.527], [-2.528, 5.523, 11.143], [-7.83, 5.52, 11.15], [-5.003, 1.844, 11.481], [-10.374, 1.828, 11.509], [-2.64, 7.354, 11.608], [-7.975, 7.348, 11.593], [-2.649, 3.697, 11.596], [-7.971, 3.685, 11.578], [-0.288, 5.526, 11.619], [-5.572, 5.549, 11.636], [-2.709, 1.846, 11.999], [-8.127, 1.838, 11.992], [-4.247, 3.921, 12.515], [-9.537, 4.02, 12.638], [-4.236, 7.152, 12.521], [-9.55, 7.015, 12.639], [-1.564, 6.996, 13.201], [-6.897, 7.068, 13.167], [-1.585, 4.016, 13.209], [-6.904, 3.971, 13.167], [-0.173, 1.814, 13.743], [-5.519, 1.856, 13.753], [-2.848, 5.552, 14.478], [-8.177, 5.47, 14.276], [-5.211, 7.377, 14.027], [-10.566, 7.351, 14.172], [-5.253, 3.737, 13.999], [-10.581, 3.64, 14.111], [-2.429, 1.896, 14.243], [-7.744, 1.801, 14.179], [-5.166, 5.572, 14.356], [-10.511, 5.454, 14.757], [-3.886, 3.493, 15.144], [-9.119, 3.269, 15.152], [-3.756, 0.344, 15.114], [-8.923, 0.141, 15.118], [-7.264, 4.412, 17.207], [-6.401, 9.042, 17.176], [-5.521, 6.289, 17.268], [-10.622, 5.365, 16.68], [-9.417, 2.768, 16.917], [-8.56, 7.319, 16.927], [-13.253, 5.68, 17.485], [-12.157, 3.168, 17.092], [-11.503, 7.91, 17.012], [-15.003, 3.586, 16.921], [-14.299, 8.185, 16.935], [-7.147, 6.073, 19.428], [-6.089, 3.297, 19.426], [-5.134, 7.998, 19.431], [-10.019, 6.718, 19.288], [-9.057, 4.069, 19.339], [-8.141, 8.744, 19.347], [-12.903, 7.439, 19.423], [-11.822, 4.682, 19.461], [-10.931, 9.386, 19.348], [-14.859, 5.303, 19.529], [-13.857, 2.677, 19.335], [-6.779, 7.622, 21.683], [-5.813, 4.944, 21.683], [-4.848, 2.267, 21.683], [-9.676, 8.291, 21.683], [-8.71, 5.614, 21.683], [-7.744, 2.937, 21.683], [-12.572, 8.96, 21.683], [-11.606, 6.283, 21.683], [-10.641, 3.606, 21.683], [-14.503, 6.952, 21.683], [-13.538, 4.275, 21.683], [-7.422, 4.498, 23.986], [-6.457, 9.183, 23.986], [-5.491, 6.506, 23.986], [-10.319, 5.168, 23.986], [-9.354, 2.49, 23.986], [-8.388, 7.175, 23.986], [-13.216, 5.837, 23.986], [-12.25, 3.16, 23.986], [-11.285, 7.845, 23.986], [-15.147, 3.829, 23.986], [-14.181, 8.514, 23.986]]}, "run_times": ["search of a film's placings with PET-MAD (124 atoms): 167 s on 16 vCPUs (AMD EPYC).", "r²SCAN+rVV10 relaxation of a slab, 5 runs (44 to 124 atoms): 25 to 661 s each on 16 vCPUs (AMD EPYC, Intel Xeon).", "r²SCAN+rVV10 levels of a slab (124 atoms): 73 s on 16 vCPUs (AMD EPYC)."]}